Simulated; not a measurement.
{"formula": "Ba3FeTa2O9", "space_group": "C2/m", "property": "Bader charges", "method": {"name": "r²SCAN+U (U = 2.5 eV on Fe), with Bader's analysis of the density", "program": "our DFT code", "known_error": "In our tests on over 100 crystals, our DFT code's and VASP's mean charges of an element differed by 0.01 e in the median, and by about 0.3 e at most, in perchlorates, where our DFT code's match a calculation with all the electrons."}, "notes": ["Sites are numbered by element in the order of the structure's list, and are given only where an element's atoms differ by 0.05 e or more.", "A Bader charge is not an oxidation state: in a salt it's usually smaller, and in an alloy it also counts how the atoms share the space.", "Our own script averages the atoms' charges, and gives any maximum of the density on a bond between two like atoms of a non-metal or metalloid to those atoms.", "The values leave out spin–orbit coupling.", "The remaining notes are on the crystal's structure and ground state.", "In our tests on oxides, the gap in r²SCAN with a U missed measured ones by 0.5 eV on average, and was about as often too wide as too narrow.", "r²SCAN+U can choose the wrong magnetic order, or give one to a crystal that really has none.", "With a U, an order of the d orbitals can distort a crystal far more than it really does."], "caution": "The crystal's structure or ground state is in some doubt; see the notes after the results.", "values": {"mean_charges_e": {"Ba": 1.59, "Fe": 1.51, "Ta": 2.95, "O": -1.35}, "charges_of_unlike_sites_e": {"O1": -1.39, "O2": -1.38, "O3": -1.33, "O4": -1.34}, "mean_basin_volumes_Å3": {"Ba": 21.5, "Fe": 9.3, "Ta": 9.0, "O": 12.9}}, "structure": {"cell": {"a": 10.09, "b": 5.759, "c": 7.159, "beta": 90.31}, "sites": [["Ba", "2a", 0, 0, 0], ["Ba", "4i", 0.3346, 0, 0.6615], ["Fe", "2c", 0, 0, 0.5], ["Ta", "4i", 0.3334, 0, 0.174], ["O", "2b", 0, 0.5, 0], ["O", "4e", 0.25, 0.25, 0], ["O", "4i", 0.1751, 0, 0.3213], ["O", "8j", 0.0858, 0.2572, 0.6786]], "relaxed_in": "r²SCAN+U (U = 2.5 eV on Fe)", "starting_structure": "a calculated one, made by putting other elements into a structure from the Materials Project or the Crystallography Open Database and relaxing it with the learned potential PET-OMat"}, "ground_state": {"method": "r²SCAN+U", "program": "our DFT code", "energy_above_hull_meV_per_atom": 0, "magnetic_order": "antiferromagnetic"}, "notes_on_the_results": {"notes": ["The remaining notes are on the crystal's structure and ground state.", "The crystal's structure is within 0.1 Å of space group P-3m1.", "The crystal's relaxation began in space group P-3m1 with 15 atoms in the primitive cell, and didn't keep that symmetry.", "The lowest calculated mixture of competing phases rests on the fitted energy of Fe, with which that metal's compounds are usually off by 0.1 eV for each of its atoms, and seldom by over 0.3. Alloys and other metal-rich compounds of Fe are left out in r²SCAN+U, and one of them might lower the mixture."]}, "run_times": {"this_property": ["Our DFT code, r²SCAN+U single point with Bader charges (30 atoms, 120 k-points, spin-polarised): 87 s on 16 vCPUs (AMD EPYC)."]}}